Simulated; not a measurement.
{"material": "amorphous SiO₂/largely crystalline HfO₂ with an oxide layer of 50% Sr and 50% Zr, at 10.9×10¹⁴ cations/cm²", "family": "thinner and thicker dipole layers between amorphous silica and largely crystalline hafnia", "design": {"dopant": "Zr", "codopant": "Sr", "share": 50, "cations": 12}, "added_cations_1e14_per_cm2": {"Sr": 5.44, "Zr": 5.44}, "method": "Learned potentials made this structure. NEP89 quenched the two films, and PET-MAD relaxed them, and then, with every mass set to 25 u, melted the middle of the stack at 5000 K, held it at 3200 K for 4.5 ps, cooled it to 1400 K in 9 ps and then to 100 K, and relaxed it. r²SCAN at 500 eV (PAW, Γ point, dipole correction) then relaxed it for up to 12 steps, towards 0.12 eV/Å. Atoms tagged 0 stayed where the potentials put them, and those tagged 2 moved as one body. The undoped stacks' and crystalline oxides' values were calculated beforehand in the DFT code, with the same PAW files. A threshold shift is the vacuum step of a blank, which is the same stack with a layer of HfO₂, less this stack's. The blank's layer has as many cations as this one. What HSE06 adds to the blank is taken from a blank with eight. No cell was tested for whether bonds still join the silica to the hafnia.", "check_against_measurements": "At this dose the method failed its check. With La, Al and Y, mean shifts from the blank were 0.37 V off, where predicting no shift gives 0.29, though the three came out in the measured order. From the stack with no layer, which wasn't the check's zero, they were 0.20 V off. The measured values were interpolated or scaled from other doses, and the other elements and quantities are unchecked at this one. Measured with Sr alone, in other stacks: the most negative of five caps of unknown dose (Kirsch et al., Applied Physics Letters, 2008), whose shifts were 0.25 to 0.6 V in size (Sivasubramani et al., VLSI Symposium 2007). No measured shift was compared for Zr.", "limits": "There is no silicon channel, gate metal or fixed charge, and the layer was put at the interface by hand. The potentials have no explicit long-range electrostatics. PET-MAD's energies favour large dipoles more than r²SCAN's do, so it probably exaggerates differences between layers. The slab's free faces can set its gap. The melt's height is fixed by an assumed volume for each oxide, which the added thickness mostly repeats.", "note": "This is one small glass. Its step scatters from glass to glass by 0.6 to 1.2 V, depending on the layer, so only the mean of many is a prediction. A state's shares are as the DFT code divides it among the atoms, and another division would give other shares.", "zero_of_the_shifts": "The blank only adds HfO₂ to HfO₂, which should shift nothing, yet its vacuum step lies 0.41 ± 0.05 V from that of the stack with no layer, for an unknown cause. So the zero of these shifts is unsure by about that much, and those from the blank were mostly more negative than the measured ones.", "threshold_shift_of_all_cells_V": {"mean": -0.906, "standard_error": 0.074, "cells": 127, "mean_from_the_stack_with_no_layer": -0.501}, "r2SCAN": {"vacuum_step_hafnia_less_silica_eV": -1.527, "slab_gap_eV": 3.893, "highest_filled_state_shares": {"Si": 0.01, "O": 0.95, "Hf": 0.0, "Zr": 0.02, "Sr": 0.02}, "lowest_empty_state_shares": {"Si": 0.0, "O": 0.43, "Hf": 0.54, "Zr": 0.02, "Sr": 0.01}, "threshold_shift_V": -0.271, "largest_force_left_eV_per_angstrom": 0.095, "dopants": {"Sr": {"effective_coordination_number": 6.04, "oxygen_bond_angstrom": 2.602, "share_of_its_oxygens_on_Si": 0.47, "share_of_its_oxygens_on_Hf": 0.38}, "Zr": {"effective_coordination_number": 4.85, "oxygen_bond_angstrom": 2.062, "share_of_its_oxygens_on_Si": 0.48, "share_of_its_oxygens_on_Hf": 0.28}}, "Si_O_Si_bridges": 42, "oxygens_on_one_Si": 13, "O_O_bonds": 0}, "structure_from_the_learned_potentials": {"cell_angstrom": [10.5, 10.5, 31.0], "elements": "Si O Si O O O O Si Si Si O Si Si O O O O O Si O O O Si Si O O Si O O Si Si O Si O O O O O Si O O Si O O O O O Si Si O O O O Si Si O O O O O O Si Si O O O O Si O Si O O O Hf Hf O Hf Hf O Hf Hf O O O O O O O O O Hf Hf Hf O O O O O O O Hf Hf Hf Hf O O O O Hf O O O Hf O O Hf O O O O O Hf O O O O O Hf O O O O Hf O Hf Hf Hf Hf O O O O O Hf Zr Zr Zr Sr Sr O Sr Zr O O O O O O Sr O O O Zr O O O O Sr O O O O Sr Zr", "tags": "111110010000110110011101010101100001001110000101001011000001110010111011222111211211211111222111121211121212111112122212112122121112111112111221111111111111111111111111111111", "positions_angstrom": [[6.343, 6.213, 9.898], [9.433, 9.337, 12.743], [1.76, 4.229, 10.677], [3.298, 1.153, 12.568], [7.158, 0.352, 9.877], [4.228, 0.771, 6.16], [3.615, 0.023, 8.514], [0.695, 6.818, 10.108], [8.544, 1.323, 6.276], [1.654, 8.799, 6.78], [7.317, 7.693, 6.257], [6.32, 3.353, 6.312], [7.977, 4.107, 11.263], [7.652, 3.097, 10.012], [10.498, 6.438, 8.701], [2.232, 7.232, 9.853], [7.64, 5.632, 10.841], [3.289, 8.769, 6.611], [4.272, 9.977, 7.13], [6.232, 7.454, 11.218], [0.201, 0.933, 18.976], [10.396, 7.85, 11.006], [1.027, 1.058, 5.991], [6.154, 3.134, 9.353], [3.034, 5.487, 8.177], [5.207, 2.044, 10.153], [7.544, 6.204, 6.9], [1.157, 7.926, 13.42], [8.376, 9.32, 8.14], [5.867, 0.665, 10.787], [9.101, 3.461, 15.646], [3.107, 3.1, 7.286], [0.102, 6.146, 7.121], [7.594, 2.522, 5.727], [7.888, 10.376, 5.86], [0.658, 0.694, 12.417], [9.104, 5.886, 6.593], [1.35, 9.315, 8.322], [1.966, 1.356, 11.718], [9.68, 0.073, 10.211], [0.796, 5.472, 11.109], [2.081, 4.222, 7.821], [1.308, 1.248, 7.597], [0.946, 4.78, 6.814], [2.177, 1.953, 5.213], [1.783, 3.024, 11.748], [8.712, 1.345, 7.92], [5.081, 8.497, 11.769], [7.343, 9.203, 6.86], [6.665, 4.953, 6.319], [6.042, 1.085, 12.354], [1.139, 9.95, 5.733], [4.957, 9.825, 10.818], [3.439, 6.188, 9.564], [8.544, 0.18, 9.044], [5.803, 9.532, 7.252], [6.145, 2.661, 7.79], [0.892, 7.412, 6.472], [7.179, 6.339, 8.478], [6.972, 3.834, 12.553], [1.395, 3.703, 9.206], [9.669, 0.202, 11.855], [2.012, 0.276, 8.708], [4.918, 3.121, 5.475], [3.233, 4.953, 10.702], [10.025, 1.533, 5.631], [1.907, 0.866, 10.188], [10.27, 7.929, 12.648], [5.628, 4.615, 9.731], [3.613, 2.255, 5.986], [4.843, 6.893, 9.426], [5.561, 9.025, 13.269], [2.079, 9.58, 23.938], [9.085, 7.909, 25.068], [0.346, 5.472, 23.46], [0.336, 6.104, 21.458], [9.065, 2.633, 22.864], [9.168, 2.386, 18.706], [9.094, 4.483, 23.966], [4.057, 4.642, 20.161], [5.537, 7.489, 21.137], [7.336, 6.664, 25.196], [7.303, 6.146, 21.582], [9.366, 9.353, 19.872], [5.583, 1.516, 24.642], [5.27, 8.965, 19.638], [5.625, 5.894, 19.695], [9.573, 2.38, 16.725], [1.95, 9.248, 19.977], [7.656, 1.038, 18.566], [3.826, 0.181, 24.475], [7.327, 0.18, 24.487], [5.582, 7.917, 25.062], [7.304, 8.65, 21.276], [5.714, 0.761, 20.753], [1.937, 2.266, 16.56], [2.16, 1.34, 20.751], [3.837, 9.103, 25.778], [8.9, 6.162, 19.768], [9.086, 1.513, 24.658], [0.537, 10.452, 20.794], [2.12, 1.934, 18.43], [3.888, 10.441, 20.498], [3.846, 5.475, 23.458], [7.81, 3.955, 18.421], [2.084, 1.517, 24.64], [9.48, 9.52, 16.373], [2.074, 7.01, 23.262], [7.375, 4.464, 20.335], [3.572, 3.689, 21.988], [5.656, 3.399, 20.521], [5.326, 10.083, 16.104], [2.098, 2.53, 22.789], [5.596, 4.489, 23.955], [3.869, 6.201, 21.558], [0.324, 0.179, 24.485], [5.576, 7.009, 23.256], [3.835, 6.662, 25.199], [0.136, 6.978, 17.972], [0.331, 9.099, 25.787], [1.56, 9.744, 17.191], [7.108, 9.896, 19.627], [7.325, 9.102, 25.787], [3.879, 1.052, 22.575], [2.095, 4.487, 23.957], [0.336, 6.658, 25.205], [7.474, 1.157, 22.648], [7.35, 5.473, 23.458], [0.385, 3.52, 22.449], [7.353, 7.572, 15.444], [9.621, 2.92, 14.184], [5.584, 9.582, 23.926], [3.425, 9.396, 16.546], [0.332, 8.626, 21.78], [0.351, 5.562, 19.444], [9.064, 7.612, 21.284], [5.73, 2.152, 22.339], [2.081, 7.912, 25.067], [7.494, 3.53, 15.485], [7.329, 3.657, 22.371], [0.214, 0.982, 22.555], [9.088, 7.006, 23.26], [9.079, 9.576, 23.941], [2.131, 7.59, 21.269], [10.345, 4.832, 13.401], [4.704, 0.307, 13.948], [3.007, 6.912, 13.818], [8.064, 6.234, 17.3], [5.983, 2.103, 16.927], [2.969, 10.312, 14.906], [1.835, 4.684, 16.438], [7.426, 2.07, 13.711], [3.296, 3.59, 18.659], [8.605, 1.263, 12.32], [3.256, 7.591, 15.76], [3.632, 0.557, 18.492], [5.332, 2.105, 14.537], [9.414, 6.614, 13.174], [4.474, 3.571, 12.563], [4.504, 5.662, 13.752], [7.596, 0.615, 15.042], [1.716, 5.175, 13.982], [10.422, 9.01, 17.958], [0.474, 3.746, 18.701], [9.474, 3.969, 11.793], [8.911, 2.988, 20.645], [3.668, 7.802, 12.102], [6.83, 6.454, 13.401], [3.824, 8.707, 21.644], [9.838, 4.921, 15.66], [7.466, 8.713, 18.042], [2.264, 6.142, 19.701], [0.543, 0.654, 15.181], [7.383, 9.356, 16.092]]}, "structure_after_r2SCAN": {"cell_angstrom": [10.5, 10.5, 31.0], "elements": "Si O Si O O O O Si Si Si O Si Si O O O O O Si O O O Si Si O O Si O O Si Si O Si O O O O O Si O O Si O O O O O Si Si O O O O Si Si O O O O O O Si Si O O O O Si O Si O O O Hf Hf O Hf Hf O Hf Hf O O O O O O O O O Hf Hf Hf O O O O O O O Hf Hf Hf Hf O O O O Hf O O O Hf O O Hf O O O O O Hf O O O O O Hf O O O O Hf O Hf Hf Hf Hf O O O O O Hf Zr Zr Zr Sr Sr O Sr Zr O O O O O O Sr O O O Zr O O O O Sr O O O O Sr Zr", "tags": "111110010000110110011101010101100001001110000101001011000001110010111011222111211211211111222111121211121212111112122212112122121112111112111221111111111111111111111111111111", "positions_angstrom": [[6.352, 6.201, 9.885], [9.466, 9.297, 12.751], [1.765, 4.212, 10.67], [3.283, 1.121, 12.588], [7.158, 0.342, 9.872], [4.228, 0.771, 6.16], [3.615, 0.023, 8.514], [0.702, 6.806, 10.103], [8.544, 1.323, 6.276], [1.654, 8.799, 6.78], [7.317, 7.693, 6.257], [6.32, 3.353, 6.312], [7.999, 4.064, 11.218], [7.657, 3.072, 9.968], [10.498, 6.438, 8.701], [2.236, 7.224, 9.86], [7.645, 5.595, 10.83], [3.289, 8.769, 6.611], [4.272, 9.977, 7.13], [6.283, 7.457, 11.159], [0.261, 0.605, 18.782], [10.399, 7.826, 11.01], [1.027, 1.058, 5.991], [6.149, 3.124, 9.345], [3.034, 5.487, 8.177], [5.201, 2.033, 10.142], [7.544, 6.204, 6.9], [1.191, 7.897, 13.418], [8.376, 9.32, 8.14], [5.858, 0.647, 10.764], [9.224, 3.299, 15.54], [3.107, 3.1, 7.286], [0.102, 6.146, 7.121], [7.594, 2.522, 5.727], [7.888, 10.376, 5.86], [0.661, 0.649, 12.377], [9.104, 5.886, 6.593], [1.35, 9.315, 8.322], [1.971, 1.339, 11.714], [9.697, 0.032, 10.186], [0.81, 5.461, 11.111], [2.081, 4.222, 7.821], [1.308, 1.248, 7.597], [0.946, 4.78, 6.814], [2.177, 1.953, 5.213], [1.783, 3.007, 11.744], [8.712, 1.345, 7.92], [5.12, 8.47, 11.731], [7.343, 9.203, 6.86], [6.665, 4.953, 6.319], [6.024, 1.064, 12.332], [1.139, 9.95, 5.733], [4.954, 9.802, 10.796], [3.442, 6.179, 9.569], [8.544, 0.18, 9.044], [5.803, 9.532, 7.252], [6.145, 2.661, 7.79], [0.892, 7.412, 6.472], [7.179, 6.339, 8.478], [7.004, 3.774, 12.509], [1.394, 3.694, 9.202], [9.675, 0.147, 11.824], [2.012, 0.276, 8.708], [4.918, 3.121, 5.475], [3.236, 4.931, 10.696], [10.025, 1.533, 5.631], [1.923, 0.88, 10.18], [10.298, 7.879, 12.651], [5.628, 4.602, 9.731], [3.613, 2.255, 5.986], [4.845, 6.876, 9.427], [5.618, 8.989, 13.223], [2.168, 9.229, 23.702], [9.174, 7.558, 24.832], [0.434, 5.121, 23.224], [0.429, 5.761, 21.213], [9.154, 2.29, 22.636], [9.26, 2.067, 18.515], [9.183, 4.132, 23.73], [4.158, 4.312, 19.929], [5.628, 7.156, 20.906], [7.424, 6.313, 24.96], [7.389, 5.805, 21.364], [9.42, 9.084, 19.737], [5.672, 1.165, 24.407], [5.369, 8.649, 19.417], [5.722, 5.562, 19.457], [9.668, 2.135, 16.545], [2.095, 8.954, 19.819], [7.762, 0.73, 18.387], [3.915, -0.17, 24.239], [7.416, -0.171, 24.251], [5.671, 7.566, 24.826], [7.377, 8.304, 21.082], [5.794, 0.446, 20.523], [2.013, 1.998, 16.378], [2.231, 1.053, 20.544], [3.926, 8.752, 25.542], [8.962, 5.815, 19.555], [9.174, 1.162, 24.422], [0.625, 10.107, 20.589], [2.166, 1.668, 18.239], [3.96, 10.1, 20.294], [3.934, 5.124, 23.222], [7.88, 3.617, 18.218], [2.173, 1.166, 24.404], [9.49, 9.332, 16.098], [2.163, 6.659, 23.026], [7.468, 4.134, 20.116], [3.658, 3.346, 21.746], [5.747, 3.068, 20.285], [5.37, 9.939, 16.039], [2.186, 2.178, 22.542], [5.684, 4.138, 23.719], [3.956, 5.859, 21.32], [0.413, -0.172, 24.25], [5.665, 6.658, 23.02], [3.924, 6.311, 24.963], [0.159, 6.794, 17.85], [0.42, 8.748, 25.551], [1.537, 9.498, 17.021], [7.202, 9.605, 19.469], [7.414, 8.75, 25.551], [3.967, 0.694, 22.339], [2.183, 4.136, 23.721], [0.424, 6.307, 24.969], [7.563, 0.793, 22.405], [7.439, 5.122, 23.222], [0.473, 3.173, 22.229], [7.342, 7.386, 15.317], [9.707, 2.823, 14.055], [5.673, 9.23, 23.69], [3.464, 9.228, 16.494], [0.432, 8.272, 21.548], [0.431, 5.276, 19.2], [9.148, 7.28, 21.059], [5.823, 1.809, 22.118], [2.17, 7.561, 24.831], [7.612, 3.427, 15.407], [7.407, 3.297, 22.155], [0.3, 0.636, 22.329], [9.177, 6.654, 23.024], [9.168, 9.225, 23.705], [2.235, 7.251, 21.036], [10.399, 4.756, 13.324], [4.748, 0.241, 13.947], [3.054, 6.84, 13.778], [8.092, 5.986, 17.09], [6.072, 1.964, 16.89], [3.037, 10.102, 14.826], [2.038, 4.426, 16.26], [7.447, 2.012, 13.662], [3.436, 3.275, 18.4], [8.591, 1.196, 12.255], [3.337, 7.408, 15.734], [3.653, 0.23, 18.291], [5.342, 2.054, 14.537], [9.464, 6.548, 13.17], [4.487, 3.482, 12.511], [4.523, 5.556, 13.722], [7.554, 0.494, 14.928], [1.772, 5.098, 13.882], [10.358, 8.807, 17.724], [0.604, 3.43, 18.531], [9.503, 3.928, 11.712], [9.006, 2.672, 20.442], [3.74, 7.72, 12.068], [6.839, 6.34, 13.279], [3.942, 8.36, 21.441], [9.971, 4.747, 15.634], [7.643, 8.472, 17.859], [2.352, 5.827, 19.446], [0.622, 0.392, 14.991], [7.396, 9.185, 15.922]]}, "run_times": ["melt and quench of 2 cells with the learned potential PET-MAD, 64 runs (174 atoms): 2,868 to 5,263 s each on 4 vCPUs (AMD EPYC, Intel Xeon).", "r²SCAN relaxation, 127 runs (174 atoms): 126 to 1,047 s each on 16 vCPUs (AMD EPYC, Intel Xeon).", "HSE06 single point, 4 runs (174 atoms): 421 to 773 s each on 16 vCPUs (AMD EPYC)."]}